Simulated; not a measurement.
{"formula": "PrTa3O9", "space_group": "P2_1/m", "property": "band gap", "method": {"name": "HSE06, without phonons or spin–orbit coupling, but for the values that name the coupling", "program": "our DFT code"}, "notes": ["HSE06's band edges were sought on its k-mesh, at points where the ground state's bands lie at or near their edges, and where its own levels pointed to a narrower gap. So a place that symmetry doesn't fix is usually taken from those bands, and is only rough.", "Real 4f levels can lie within the gap, and absorb light below it.", "Coordinates of k are in the reciprocal axes of the conventional cell.", "The remaining notes are on the crystal's structure and ground state.", "Pr is calculated as trivalent, with its 4f electrons held in the core, so their moment and levels are left out. Its PAW file is pslibrary's, regenerated with an added f projector that was set by agreement with VASP.", "Pr's filled 4f level can really lie above the anions' bands, and narrow the gap greatly. Pr₂O₃'s measured optical gap is 3.9 eV (quoted by Boust et al., arXiv:2110.00400), while in our test HSE06 gave 5.3 with Pr's 4f shell frozen.", "The ground state's values with spin–orbit coupling are our DFT code's without it, plus the changes that VASP finds in r²SCAN, since our DFT code can't add it with our PAW files that hold 4f electrons in the core."], "structure": {"cell": {"a": 5.44, "b": 7.571, "c": 8.215, "beta": 92.42}, "sites": [["Pr", "2e", 0.0331, 0.25, 0.4337], ["Ta", "2a", 0, 0, 0], ["Ta", "4f", 0.4743, 0.0072, 0.6995], ["O", "2e", 0.0831, 0.25, 0.9856], ["O", "2e", 0.3565, 0.25, 0.6623], ["O", "2e", 0.4452, 0.25, 0.3115], ["O", "4f", 0.1561, 0.5535, 0.7876], ["O", "4f", 0.2681, 0.5367, 0.4672], ["O", "4f", 0.316, 0.5476, 0.1223]], "relaxed_in": "r²SCAN", "starting_structure": "a measured one from the Crystallography Open Database"}, "values": {"band_gap_eV": 4.77, "gap_type": "indirect", "valence_top_at": "near k = (0.16, 0.33, −0.15)", "conduction_bottom_at": "zone-boundary point k = (0, 0, 0.5)", "least_direct_gap_eV": 4.92, "least_direct_gap_at": "zone-boundary point k = (0, 0, 0.5)", "band_gap_with_spin_orbit_eV": 4.7, "least_direct_gap_with_spin_orbit_eV": 4.85}, "ground_state": {"method": "r²SCAN", "program": "our DFT code", "energy_above_hull_meV_per_atom": 0, "band_gap_eV": 3.75, "band_gap_with_spin_orbit_eV": 3.69, "magnetic_order_without_4f_moments": "none"}, "notes_on_the_results": {"notes": ["The gap with spin–orbit coupling is HSE06's, less the 0.07 eV that the coupling takes from the gap in VASP's r²SCAN on this structure. That is only an estimate. The least direct gap with it is estimated in the same way. The coupling can't be added in our DFT code, since our PAW files with 4f electrons in the core are only scalar-relativistic."], "on_the_method": {"known_error": "In our tests on 35 oxides of early transition metals to which it gave over 4 eV, HSE06's gap was always wider than the measured one, mostly an edge of absorption, by 1.0 eV on average."}}, "run_times": {"this_property": ["Our DFT code, HSE06 single point with band energies (26 atoms, 16 k-points, bands at 8 k-points): 1.7 min on 16 vCPUs (AMD EPYC)."]}}